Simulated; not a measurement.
{"formula": "MnPt", "space_group": "P4/mmm", "property": "relaxed structure and ground state", "method": {"name": "r²SCAN+D3", "program": "dft", "in_general": "The crystal is relaxed with density functional theory in a plane-wave PAW code, using r²SCAN+D3, with spin. That is r²SCAN, a meta-GGA functional, with the D3(BJ) correction for dispersion forces. DFT starts from a learned potential's guess (PET-MAD or PET-OMat) where that lies near the starting structure, and from the starting structure too where the guess goes far. A few collinear magnetic orders are tried wherever a moment survives, and the relaxation keeps the starting symmetry unless such an order lowers it. All this is at 0 K, for perfectly ordered crystals, without zero-point energy, spin–orbit coupling or a Hubbard U. D3 adds an attraction between pairs of atoms, whose strength goes by their elements and their numbers of neighbours. It is used with Becke–Johnson damping and without its three-body term. D4 has one, but its pair terms differ too, since they depend on charges and have other fitted numbers. In the binding between layers, chains or molecules, that difference outweighed the triples in about half of 38 crystals that we compared. For some elements the pairs' strength can change abruptly with the number of neighbours, which put steps of up to 75 meV per atom in the energies of their measured crystals as we scaled the cells. Such steps turned up with Cr, Mn, Fe, Co, Ni, Ge, Mo, Tc, Ru, Pd, In, Sn, W, Re, Tl and Pb, though seldom with some of them.", "caveats": ["In our tests, without D3, r²SCAN made most magnetic metals' net moments too large, a few by over half. A weak moment can be several times too large, and even a large one may not be real."]}, "notes": ["In our tests, without D3, r²SCAN made most magnetic metals' net moments too large, a few by over half. A weak moment can be several times too large, and even a large one may not be real.", "The dispersion term of r²SCAN+D3 can change abruptly with an atom's number of neighbours. As we scaled measured crystals' cells, this put steps of up to 75 meV per atom in the energies of some with Mn. We didn't check this crystal or its elements' references for such a step. One could make its cell and energy wrong."], "values": {"volume_Å3_per_atom": 14.48, "density_g_per_cm3": 14.33, "formation_energy_eV_per_atom": -0.753, "band_gap_eV": 0.0, "magnetic_order": "antiferromagnetic", "net_spin_moment_μB_per_formula_unit": 0.0, "largest_atomic_spin_moment_μB": 4.01}, "structure": {"cell": {"a": 2.819, "c": 3.644}, "sites": [["Mn", "1a", 0, 0, 0], ["Pt", "1d", 0.5, 0.5, 0.5]], "relaxed_in": "r²SCAN+D3", "starting_structure": "a measured one from the Crystallography Open Database", "before_relaxation": {"space_group": "P4/mmm", "cell": {"a": 2.83, "c": 3.66}, "sites": [["Mn", "1a", 0, 0, 0], ["Pt", "1d", 0.5, 0.5, 0.5]]}}, "measured": ["Measured at an unlisted temperature: a = 2.830 Å and c = 3.660 Å (Philosophical Magazine, Serie 8 10, 291, 1964; COD 1523307). The relaxed volume is 1.2% smaller."], "notes_on_the_results": {"notes": ["Relaxed MnPt: space group P4/mmm, 2 atoms in the primitive cell, 14.48 Å³ per atom, 14.33 g/cm³", "Neighbours: Mn has 8 Pt at 2.70 Å and 4 Mn at 2.82 Å [cuboctahedron]. Pt has 8 Mn at 2.70 Å and 4 Pt at 2.82 Å [cuboctahedron].", "Formation energy: −0.753 eV per atom, from antiferromagnetic δ-Mn (space group Im-3m, not its usual form) and fcc Pt (space group Fm-3m).", "Magnetism: antiferromagnetic, with no net moment. Spins are opposed in all of the Mn–Mn pairs at 2.82 Å and in none at 3.64 Å. The spins form alternating (110) layers, 2.0 Å apart. The moments within atomic spheres, whose radii are about 0.4 of each atom's shortest bond and so grow with it, are Mn ±4.01 μB.", "This is the lowest state found from 14 collinear starts. On one structure close to the final one, rougher runs with fewer k-points give the states these energies in meV per Mn, by the share of Mn–Mn pairs that are opposed: this order (all at 2.82 Å and none at 3.64 Å), −256; all at 2.82 Å and all at 3.64 Å, −180; none at 2.82 Å and all at 3.64 Å, −55; parallel, 0. With each relaxed and with the full k-points, this state lies 195 meV per Mn below parallel spins. The list leaves out further states, from +19.0 up.", "Band gap (r²SCAN+D3): none, so it is a metal. Its electrons could fill whole bands, but these overlap the next by at least 1.92 eV. The density of states at the Fermi level, averaged over about 0.1 eV, is 0.08 per eV per atom."]}, "run_times": {"this_calculation": ["r²SCAN+D3 single point, 18 runs (spin-polarised): from 4 s (2 atoms, 288 k-points) to 18 s (8 atoms, 432 k-points, light settings) on 4 vCPUs (AMD EPYC), summing to 2.8 min.", "r²SCAN+D3 relaxation, 2 runs (spin-polarised, 6 steps): 13 s (4 atoms, 686 k-points) and 17 s (2 atoms, 2,880 k-points) on 4 vCPUs (AMD EPYC).", "r²SCAN+D3 relaxation, 3 runs (spin-polarised): from 7 s (4 atoms, 640 k-points, 7 steps) to 15 s (4 atoms, 3,456 k-points, 5 steps) on 16 vCPUs, summing to 31 s.", "r²SCAN+D3 single point (2 atoms, 1,728 k-points, spin-polarised, light settings): 5 s on 4 vCPUs (AMD EPYC).", "r²SCAN+D3 single point with band energies (4 atoms, 3,456 k-points, bands at 333 k-points, spin-polarised): 9 s on 16 vCPUs (AMD EPYC).", "s-dftd3, D3 dispersion energies at several volumes (2 atoms): 1 s on 4 vCPUs (Intel Xeon).", "Together these used 24 vCPU-minutes."]}}